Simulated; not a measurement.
{"material": "amorphous In₄₉Zn₂₆Sn₂₅ oxide", "family": "amorphous oxide semiconductors", "design": {"base": "In", "second": "Zn", "second_percent": 26, "third": "Sn", "third_percent": 25, "fourth": null, "fourth_percent": 0}, "nominal_atomic_percent": {"In": 19.64, "O": 59.92, "Sn": 10.02, "Zn": 10.42}, "method": "One cell of this glass, which learned potentials quenched from the melt and DFT then relaxed. One cell's values scatter about the glass's. Springs kept the hot anions from pairing. So fast a quench leaves more disorder than a real glass has, and the composition may really crystallise or unmix. VASP then calculated the cells in r²SCAN+rVV10 at one k-point, without spin. A cell counts as relaxed if no force is over 0.15 eV/Å. A learned potential proposes how the ions follow a strain or a field, and directions in which it slides are pinned. That can leave one cell's modulus a fifth too high. The moduli are Voigt's averages, an upper bound. Neighbours are counted within 1.32 times the cation's usual distance to its three nearest anions, and their means are over the cations. The mean bond length averages each kind of bond's median. The formation energy is from the elements' crystals and molecules, whose runs had their own cutoff and k-meshes, with no correction. The electrons' responses are plain r²SCAN's. ε∞ is from our DFT code, by perturbation theory on a 3×3×3 mesh, with the cells as VASP had relaxed them. The ions' part of κ is VASP's, with Born charges from a finite field at one k-point. The spectrum is VASP's, of independent electrons on a 3×3×3 mesh, with the empty bands raised by HSE06's shift. Tauc's line is fitted where α is 30,000 to 200,000 per cm, and no gap is given where it ends well below the cells' lowest transitions. The index is at 633 nm, from our DFT code's ε∞, with that spectrum's dispersion.", "check_against_measurements": {"summary": "Against measurements on dense films and bulk glasses of oxides and oxynitrides, this method's mean error, and its root-mean-square error in a change, were: density 1% low and 5% (45 cases); Young's modulus 18% low and 21% (29 cases); index 1% high and 3% (34 cases); dielectric constant κ 3% low and 37% (76 cases); Tauc gap 13% low and 23% (31 cases, and 1 with no value). Over amorphous materials of all sorts, they were 1% high and 2% for 50 bond lengths, and 1% high and 13% for 53 coordination numbers. No formation energy or thermal conductivity was compared. Those cases had ε∞ from VASP's finite field at one k-point, so the index and κ with our DFT code's ε∞ haven't been compared with measurements.", "properties": {"density": {"bar": "met", "least_change_taken_as_resolved": "12%"}, "Young's modulus": {"bar": "missed, with an error in a change of 21% (23% among films), against a bar of 11% and 64% for predicting no change", "least_change_taken_as_resolved": "26%"}, "refractive index": {"bar": "missed, with an error in a change of 4.1% among films, against a bar of 3.5% and 19% for predicting no change", "least_change_taken_as_resolved": "7%"}, "dielectric constant κ": {"bar": "missed, with an error in a change of 37% (45% among films), against a bar of 15% and 90% for predicting no change", "least_change_taken_as_resolved": "57%"}, "mean bond length": {"bar": "missed, with an error in a change of 2.7% among films, against a bar of 2% and 22% for predicting no change", "least_change_taken_as_resolved": "4%"}, "mean coordination number": {"bar": "missed, with an error in a change of 13% (15% among films), against a bar of 10% and 69% for predicting no change", "least_change_taken_as_resolved": "17%"}}}, "atoms_in_the_cell": {"In": 20, "O": 61, "Sn": 10, "Zn": 11}, "density_g_per_cm3": 6.644, "youngs_modulus_gpa": 115.498, "mean_coordination": 5.415, "mean_bond_length_angstrom": 2.099, "formation_energy_ev_per_atom": -1.721, "static_dielectric_constant": 15.683, "refractive_index": 2.208, "bulk_modulus_gpa": 113.757, "shear_modulus_gpa": 43.395, "electronic_dielectric_constant": 4.518, "hse06_gap_between_levels_at_gamma_ev": 1.911, "failures": [], "structure_from_the_learned_potential": {"cubic_cell_side_angstrom": 10.932, "positions_angstrom": {"In": [[10.476, 2.878, 0.087], [2.066, 9.841, 3.432], [4.145, 10.219, 9.118], [0.156, 2.165, 3.781], [7.91, 1.918, 4.683], [7.351, 8.16, 1.298], [10.699, 9.749, 0.717], [0.825, 6.825, 2.896], [2.467, 7.204, 0.263], [5.447, 1.818, 10.538], [4.506, 7.159, 3.066], [8.782, 0.405, 9.683], [3.316, 7.442, 6.205], [9.101, 9.694, 3.747], [0.538, 5.76, 8.449], [7.947, 0.818, 1.745], [8.163, 5.219, 7.341], [5.411, 10.267, 4.185], [5.174, 2.261, 7.016], [7.045, 7.847, 5.635]], "O": [[6.526, 3.84, 7.144], [6.569, 8.031, 10.172], [7.266, 10.907, 3.592], [0.564, 1.492, 7.275], [6.881, 7.121, 7.698], [10.887, 4.893, 10.332], [5.589, 0.657, 8.398], [8.988, 8.954, 5.716], [4.93, 5.179, 2.471], [6.041, 3.798, 10.632], [0.414, 9.583, 6.875], [9.084, 2.41, 9.097], [9.764, 7.191, 7.733], [6.096, 9.627, 5.95], [3.956, 8.76, 10.549], [3.11, 1.783, 6.596], [6.19, 2.171, 1.931], [4.236, 8.573, 7.829], [7.489, 6.024, 1.529], [6.999, 0.44, 10.82], [2.659, 6.435, 4.158], [2.328, 10.854, 8.379], [4.043, 2.724, 8.978], [3.83, 0.619, 0.161], [7.943, 7.748, 3.552], [1.329, 6.75, 6.585], [4.035, 6.021, 10.231], [5.796, 1.629, 5.071], [9.139, 7.692, 10.844], [10.034, 5.724, 2.247], [3.947, 0.1, 2.997], [0.723, 2.685, 1.867], [8.408, 0.969, 6.603], [1.541, 7.393, 9.299], [2.113, 5.568, 1.721], [8.201, 9.764, 8.366], [8.807, 9.654, 1.672], [1.415, 3.833, 4.477], [0.246, 8.673, 4.011], [0.651, 7.935, 1.122], [9.706, 0.97, 0.558], [9.459, 0.924, 3.421], [4.365, 5.884, 7.48], [10.228, 6.233, 4.731], [5.667, 8.817, 2.351], [3.034, 8.373, 2.227], [10.133, 4.483, 7.318], [2.941, 9.496, 5.408], [1.271, 0.573, 4.513], [1.988, 4.102, 7.924], [1.443, 2.146, 10.334], [5.124, 7.094, 5.056], [9.693, 3.002, 5.167], [7.539, 5.784, 5.429], [8.213, 5.587, 9.448], [8.598, 3.784, 0.669], [1.406, 10.759, 1.635], [3.41, 2.764, 2.33], [10.541, 10.095, 9.637], [7.639, 3.956, 3.4], [4.131, 4.034, 4.945]], "Sn": [[5.076, 7.227, 9.018], [2.114, 2.088, 8.484], [6.57, 4.168, 1.654], [2.269, 1.56, 1.174], [1.862, 0.07, 6.331], [9.32, 5.719, 0.354], [8.511, 5.789, 3.596], [10.708, 7.831, 5.928], [8.274, 7.817, 9.028], [3.022, 4.562, 3.22]], "Zn": [[9.587, 10.414, 6.984], [4.812, 1.984, 3.406], [2.584, 3.723, 6.065], [9.775, 2.459, 7.2], [7.745, 3.653, 9.737], [4.212, 9.774, 1.292], [0.974, 9.109, 8.78], [6.888, 10.739, 7.23], [5.478, 5.159, 5.879], [10.853, 4.593, 5.511], [3.731, 4.649, 8.93]]}}, "structure_relaxed_by_dft": {"cubic_cell_side_angstrom": 10.898, "positions_angstrom": {"In": [[10.438, 2.873, 0.093], [2.048, 9.811, 3.417], [4.155, 10.177, 9.099], [0.15, 2.163, 3.775], [7.881, 1.924, 4.673], [7.307, 8.149, 1.295], [10.654, 9.713, 0.704], [0.816, 6.801, 2.887], [2.46, 7.189, 0.26], [5.42, 1.806, 10.525], [4.497, 7.148, 3.052], [8.756, 0.413, 9.653], [3.306, 7.398, 6.177], [9.065, 9.667, 3.738], [0.549, 5.74, 8.432], [7.916, 0.825, 1.745], [8.166, 5.208, 7.313], [5.364, 10.262, 4.19], [5.166, 2.257, 7.019], [7.019, 7.827, 5.612]], "O": [[6.541, 3.811, 7.18], [6.537, 8.018, 10.143], [7.224, 10.876, 3.584], [0.56, 1.469, 7.25], [6.849, 7.105, 7.673], [10.861, 4.883, 10.31], [5.583, 0.653, 8.38], [8.955, 8.929, 5.707], [4.913, 5.176, 2.442], [5.995, 3.795, 10.585], [0.44, 9.542, 6.845], [9.06, 2.408, 9.068], [9.721, 7.149, 7.698], [6.057, 9.595, 5.942], [3.929, 8.723, 10.526], [3.115, 1.771, 6.569], [6.155, 2.162, 1.918], [4.193, 8.526, 7.808], [7.455, 6.016, 1.521], [6.971, 0.43, 10.785], [2.651, 6.404, 4.144], [2.34, 10.815, 8.358], [4.026, 2.692, 8.967], [3.807, 0.6, 0.155], [7.914, 7.716, 3.538], [1.325, 6.707, 6.561], [4.025, 5.993, 10.204], [5.782, 1.621, 5.086], [9.125, 7.684, 10.806], [10.002, 5.687, 2.24], [3.903, 0.138, 2.999], [0.722, 2.69, 1.869], [8.399, 0.963, 6.58], [1.533, 7.374, 9.274], [2.094, 5.551, 1.691], [8.181, 9.735, 8.345], [8.765, 9.63, 1.664], [1.432, 3.813, 4.462], [0.241, 8.647, 3.998], [0.64, 7.908, 1.119], [9.674, 0.971, 0.568], [9.43, 0.919, 3.424], [4.356, 5.828, 7.442], [10.193, 6.21, 4.721], [5.636, 8.818, 2.353], [3.015, 8.348, 2.221], [10.123, 4.462, 7.316], [2.961, 9.464, 5.379], [1.256, 0.566, 4.504], [1.982, 4.08, 7.894], [1.43, 2.133, 10.304], [5.112, 7.065, 5.037], [9.652, 3.031, 5.141], [7.505, 5.75, 5.415], [8.179, 5.58, 9.424], [8.549, 3.767, 0.661], [1.388, 10.724, 1.622], [3.419, 2.781, 2.27], [10.519, 10.081, 9.588], [7.604, 3.932, 3.386], [4.155, 3.986, 4.892]], "Sn": [[5.066, 7.183, 8.978], [2.1, 2.074, 8.459], [6.541, 4.157, 1.634], [2.259, 1.551, 1.173], [1.879, 0.065, 6.309], [9.281, 5.705, 0.349], [8.485, 5.758, 3.589], [10.679, 7.808, 5.911], [8.247, 7.801, 9.001], [3.006, 4.549, 3.186]], "Zn": [[9.584, 10.384, 6.978], [4.788, 2.031, 3.431], [2.611, 3.717, 6.04], [9.754, 2.456, 7.169], [7.689, 3.637, 9.667], [4.189, 9.767, 1.292], [1.019, 9.111, 8.757], [6.876, 10.707, 7.202], [5.487, 5.128, 5.84], [10.861, 4.588, 5.516], [3.726, 4.612, 8.916]]}}, "run_times": ["r²SCAN response to a field in our DFT code, 4 runs (100 to 102 atoms): 28 to 35 s each on one H100."]}